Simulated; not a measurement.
{"formula": "TaNb5C6", "space_group": "C2/m", "property": "Bader charges", "method": {"name": "r²SCAN, with Bader's analysis of the density", "program": "our DFT code", "known_error": "In our tests on over 100 crystals, our DFT code's and VASP's mean charges of an element differed by 0.01 e in the median, and by about 0.3 e at most, in perchlorates, where our DFT code's match a calculation with all the electrons."}, "notes": ["A Bader charge is not an oxidation state: in a salt it's usually smaller, and in an alloy it also counts how the atoms share the space.", "Our own script averages the atoms' charges, and gives any maximum of the density on a bond between two like atoms of a non-metal or metalloid to those atoms.", "Electrons between the atoms, as in an electride, count as an atom's unless the density has a maximum there.", "The values leave out spin–orbit coupling."], "structure": {"cell": {"a": 5.484, "b": 9.503, "c": 5.486, "beta": 109.48}, "sites": [["Ta", "2a", 0, 0, 0], ["Nb", "2d", 0, 0.5, 0.5], ["Nb", "4g", 0, 0.3326, 0], ["Nb", "4h", 0, 0.1679, 0.5], ["C", "4i", 0.2482, 0, 0.7517], ["C", "8j", 0.2483, 0.1652, 0.2486]], "relaxed_in": "r²SCAN", "starting_structure": "a calculated one from the Alexandria database"}, "values": {"mean_charges_e": {"Ta": 2.04, "Nb": 1.84, "C": -1.87}, "mean_basin_volumes_Å3": {"Ta": 10.7, "Nb": 10.8, "C": 11.7}}, "ground_state": {"method": "r²SCAN", "program": "our DFT code", "energy_above_hull_meV_per_atom": 9, "magnetic_order": "none"}, "run_times": {"this_property": ["Our DFT code, r²SCAN single point with Bader charges (12 atoms, 9×9×9 k-mesh): 15 s on 16 vCPUs (AMD EPYC)."]}}